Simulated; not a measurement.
{"series": "Guests making the same hops into vacancies of amorphous TiN, in which only the guest changes", "guest": "In", "host": "amorphous TiN", "what": "One In atom on a site of Ti, hopping into a vacancy of that site's element beside it. A real glass needn't diffuse by vacancies, which can close up, above all when it's warm.", "method": "Plane-wave PAW DFT in our DFT code, in neutral cells at the host's own lattice, with a Gaussian smearing of 0.1 eV and no vibrational terms. r²SCAN relaxed the atoms to about 0.025 eV/Å, and ran climbing-image elastic bands to 0.06, at the one k-point (¼, ¼, ¼) and without the program's default test that a top has only one unstable direction. Its energies are single points with a search for lower electronic states, on a shifted 2×2×2 mesh, with a smooth cutoff centred on 510 eV, and are extrapolated to no smearing. PBEsol and RPBE have the same structures, scaled to the host's volume in that functional, with no relaxation or search of their own, so a very low barrier can come out negative. They start from r²SCAN's state, or for a foreign guest from V to Ni afresh, with a moment on it.", "search": "The learned potential PET-MAD-S 1.6 tried 16 random vacancies, each with up to three of its nearest like atoms. 15 stayed open at both ends of a hop with a barrier, and each took its easiest such hop. r²SCAN ran 8 of them for the host's own atom, and these are among those that it confirmed. So they aren't a fair sample of all its sites, and probably favour that atom over a guest. A guest starts from that atom's band. The potential also relaxed three bowed paths for it, and r²SCAN ran the lowest that went another way, if that was about as low. Other neighbours' hops, and the vacancy's way back round the guest, weren't tried.", "definitions": "The substitution energy is that of exchanging a host atom for the guest, with both elements as reservoirs. It and the binding count from any lower state to which the host relaxed once its atom was put back (host_settled_by_eV). A vacancy's formation energy is against its own element too. The binding is positive where the guest makes the vacancy cheaper to form. The barrier is the path's top over its start. The activation over the host's own atom is the guest's barrier, less that atom's on the same hop and less the binding. An element's reference is its crystal, relaxed in each functional: body-centred tetragonal In; hexagonal close-packed Ti. A rate is (kT/h) exp(−barrier/kT), with that prefactor assumed, for a guest that is already at the start. It ignores the hop back, and so is no rate of diffusion. Neighbours lie within 0.45 Å of the sum of the two covalent radii. Charges and volumes are Bader's, and are null where the program warned of unstable basins at or beside the guest, and for Be, whose charges proved erratic. Moments are Hirshfeld's, and in a host that is otherwise no magnet a small one on the cell alone may be an artefact. atoms_near lists those within 3.6 Å of the guest, by their x, y and z from it in Å. band is at the one k-point, and gives each image's distance of the guest from its start in Å, and its energy in eV. Of the other bands, an unfinished one was usually stopped as too high, so its top is no saddle, and one to no well ends under 0.05 eV below its top. band's_warnings are the program's own codes. estimated_change_at_a_relaxed_volume_eV comes from the pressures and the bulk modulus, and isn't included in any value.", "lab_check": "This sort of host hasn't been checked. In metallic glasses, changes between guests in the main method's mean activation over the host's own atom missed those in measured activation energies of diffusion by 105% of their size.", "known_errors": "Sites differ, and one guest's barriers in one host scatter by a median 60% of their mean. A missed path leaves a barrier too high. Twice as many bowed paths from another seed moved 48 barriers by a mean of 0.000 eV (0.0% of their mean size). Going from the one k-point to the mesh moved 1309 barriers of voids and vacancies by a mean of 0.05 eV (5% of their mean size), and a 3×3×3 mesh then moved 16 voids' barriers by a mean of 0.02 eV (1% of their mean size). VASP's r²SCAN, on the same structures, differed from 23 barriers by a mean of 0.005 eV (0.5% of their mean size). The test of a top's order left 13 voids' barriers unchanged, 12 of them in metallic glasses. Three more, in trial cells of nitrides, gave no comparison, as the repeat found a lower start. No larger cell was tried.", "the_host": {"cells": "2 periodic cells with no surface, chosen from four or five for a low energy and no strong Bragg peak, though so small a cell can be partly ordered or demixed. Learned potentials quenched them from the melt (PET-MAD-S 1.6 at about 700 and 2000 K/ps), with springs to keep hot anions from pairing. The learned PET-MAD-S 1.6 annealed each briefly and kept whichever of 340 or more local disturbances, swaps of unlike atoms among them, lowered it, and r²SCAN relaxed it to about zero stress. Such a glass can still settle further, and a deposited film can be more porous, less pure or crystalline.", "atoms_in_a_cell": {"N": 60, "Ti": 60}, "in_r²SCAN_without_spin": {"density_g_cm3": 4.77, "one_cell's_rough_bulk_modulus_GPa": 200, "states_at_the_Fermi_level_per_eV_and_atom": 0.4, "mean_Bader_charges_e": {"N": -1.73, "Ti": 1.73}}}, "over_the_hops": {"on_Ti_sites": {"substitution_energy_eV": {"count": 4, "mean": {"r²SCAN": 4.2, "PBEsol": 4.36, "RPBE": 4.18}, "r²SCAN's_range": [3.66, 4.64], "r²SCAN's_standard_error": 0.22, "methods'_agreement_beyond_0.05_eV": {"on_each_member's_sign": {"agree": 4, "disagree": 0}, "on_each_pair's_order": {"agree": 6, "disagree": 0}}}, "binding_to_the_vacancy_eV": {"count": 4, "mean": {"r²SCAN": 0.17, "PBEsol": 0.2, "RPBE": 0.2}, "r²SCAN's_range": [-0.5, 0.53], "r²SCAN's_standard_error": 0.23, "methods'_agreement_beyond_0.05_eV": {"on_each_member's_sign": {"agree": 4, "disagree": 0}, "on_each_pair's_order": {"agree": 6, "disagree": 0}}}, "barrier_eV": {"count": 4, "mean": {"r²SCAN": 0.46, "PBEsol": 0.46, "RPBE": 0.41}, "r²SCAN's_range": [0.17, 0.87], "r²SCAN's_standard_error": 0.15, "methods'_agreement_beyond_0.05_eV": {"on_each_member's_sign": {"agree": 4, "disagree": 0}, "on_each_pair's_order": {"agree": 5, "disagree": 0, "too_close_to_tell": 1}}}, "activation_over_the_host's_own_atom_eV": {"count": 4, "mean": {"r²SCAN": -1.05, "PBEsol": -1.13, "RPBE": -0.94}, "r²SCAN's_range": [-1.6, -0.49], "r²SCAN's_standard_error": 0.24, "methods'_agreement_beyond_0.05_eV": {"on_each_member's_sign": {"agree": 4, "disagree": 0}, "on_each_pair's_order": {"agree": 6, "disagree": 0}}}}}, "hops": [{"hop": 1, "cell": 1, "between_sites_of": "Ti", "barrier_eV": {"r²SCAN": 0.43, "PBEsol": 0.42, "RPBE": 0.35}, "end_over_start_eV": {"r²SCAN": -0.26, "PBEsol": -0.11, "RPBE": -0.31}, "substitution_energy_eV": {"r²SCAN": 4.49, "PBEsol": 4.61, "RPBE": 4.47}, "binding_to_the_vacancy_eV": {"r²SCAN": 0.36, "PBEsol": 0.47, "RPBE": 0.39}, "activation_over_the_host's_own_atom_eV": {"r²SCAN": -0.88, "PBEsol": -1.0, "RPBE": -0.85}, "barrier_of_the_host's_own_atom_eV": {"r²SCAN": 0.94, "PBEsol": 0.95, "RPBE": 0.81}, "log10_of_the_hop's_rate_per_s": {"100 °C": {"r²SCAN": 7.1, "PBEsol": 7.2, "RPBE": 8.2, "spread": 1.1}, "400 °C": {"r²SCAN": 10.0, "PBEsol": 10.0, "RPBE": 10.5, "spread": 0.5}}, "in_r²SCAN": {"with_no_vacancy": {"distance_from_the_site_Å": 0.1, "neighbours": {"N": {"count": 5, "shortest_Å": 2.11, "mean_Å": 2.26}, "Ti": {"count": 8, "shortest_Å": 2.69, "mean_Å": 3.06}}, "charge_e": 1.57, "volume_Å³": 12.6, "moment_μB": 0.0}, "at_the_start": {"neighbours": {"N": {"count": 4, "shortest_Å": 2.1, "mean_Å": 2.16}, "Ti": {"count": 8, "shortest_Å": 2.7, "mean_Å": 3.15}}, "charge_e": 1.61, "volume_Å³": 13.2, "moment_μB": 0.0}, "at_the_top": {"neighbours": {"N": {"count": 3, "shortest_Å": 2.01, "mean_Å": 2.07}, "Ti": {"count": 7, "shortest_Å": 2.75, "mean_Å": 3.17}}, "charge_e": 1.5, "volume_Å³": 14.6, "moment_μB": 0.0, "atoms_near": "N 1.57 -0.78 -0.98; N 0.01 2.06 0.29; N -1.92 -0.42 0.79; Ti -1.58 1.48 1.70; N 1.66 -0.98 2.18; N -1.69 0.59 -2.29; N -0.40 -2.77 0.89; Ti 0.36 -2.77 -0.95; Ti -3.06 0.25 -0.83; Ti 2.68 0.77 -1.67; Ti 3.03 -1.05 0.60; Ti -2.25 -2.48 0.17; N -0.09 1.24 3.11; Ti -0.95 -1.17 -3.10; N -2.75 2.11 0.06; N 3.39 0.95 0.47; Ti 0.69 2.87 2.03; N -1.40 -2.78 -1.76"}, "moving_most_across_the_top": "the guest", "at_the_end": {"neighbours": {"N": {"count": 3, "shortest_Å": 2.2, "mean_Å": 2.26}, "Ti": {"count": 9, "shortest_Å": 2.69, "mean_Å": 3.1}}, "charge_e": 0.53, "volume_Å³": 18.7, "moment_μB": 0.0}, "jump_Å": 2.53, "neighbours_left_behind": 8, "other_atoms_that_moved_over_1_Å": [], "band": [[0.0, 0.0], [0.8, 0.42], [1.3, 0.11], [1.7, 0.02], [2.0, -0.04], [2.4, -0.21], [2.5, -0.29]], "moved_with_spin": false, "rise_in_the_cell's_pressure_from_start_to_top_GPa": 0.23, "estimated_change_at_a_relaxed_volume_eV": {"barrier": -0.01}}}, {"hop": 2, "cell": 1, "between_sites_of": "Ti", "doubts": ["Some of these results are doubtful; see the notes after them."], "barrier_eV": {"r²SCAN": 0.35, "PBEsol": 0.27, "RPBE": 0.38}, "end_over_start_eV": {"r²SCAN": 0.28, "PBEsol": 0.32, "RPBE": 0.2}, "substitution_energy_eV": {"r²SCAN": 4.03, "PBEsol": 4.23, "RPBE": 3.97}, "binding_to_the_vacancy_eV": {"r²SCAN": 0.53, "PBEsol": 0.53, "RPBE": 0.63}, "activation_over_the_host's_own_atom_eV": {"r²SCAN": -1.24, "PBEsol": -1.41, "RPBE": -1.05}, "barrier_of_the_host's_own_atom_eV": {"r²SCAN": 1.05, "PBEsol": 1.15, "RPBE": 0.8}, "vacancy's_formation_energy_with_no_guest_eV": {"r²SCAN": 2.95, "PBEsol": 3.41, "RPBE": 2.58}, "log10_of_the_hop's_rate_per_s": {"100 °C": {"r²SCAN": 8.1, "PBEsol": 9.2, "RPBE": 7.8, "spread": 1.4}, "400 °C": {"r²SCAN": 10.5, "PBEsol": 11.1, "RPBE": 10.3, "spread": 0.8}}, "in_r²SCAN": {"with_no_vacancy": {"distance_from_the_site_Å": 0.3, "neighbours": {"N": {"count": 3, "shortest_Å": 2.22, "mean_Å": 2.28}, "Ti": {"count": 9, "shortest_Å": 2.81, "mean_Å": 3.05}}, "charge_e": 0.63, "volume_Å³": 17.5, "moment_μB": 0.0}, "at_the_start": {"neighbours": {"N": {"count": 3, "shortest_Å": 2.24, "mean_Å": 2.36}, "Ti": {"count": 8, "shortest_Å": 2.83, "mean_Å": 3.1}}, "charge_e": 0.64, "volume_Å³": 19.4, "moment_μB": 0.0, "atoms_near": "N 1.00 1.21 -1.60; N -0.46 -1.43 -1.75; N 0.49 -2.03 1.42; N -2.06 1.54 0.79; Ti -0.88 1.22 2.39; N -2.42 -1.60 0.50; Ti 2.29 1.64 1.03; Ti 2.36 -1.86 0.56; Ti -0.72 -3.00 -0.22; Ti 0.19 0.13 -3.11; Ti -1.43 -1.78 2.15; Ti 2.78 0.26 -1.49; N 1.30 1.30 2.87; Ti -3.25 0.13 1.02; N 3.54 -0.22 0.32; Ti 1.11 -2.55 -2.26"}, "at_the_top": {"neighbours": {"N": {"count": 4, "shortest_Å": 2.11, "mean_Å": 2.28}, "Ti": {"count": 6, "shortest_Å": 2.97, "mean_Å": 3.16}}, "charge_e": 1.38, "volume_Å³": 15.8, "moment_μB": 0.0, "atoms_near": "N 1.87 0.87 -0.46; N -1.34 1.24 1.22; N 0.31 -1.80 -1.33; N -0.68 0.87 -2.31; N -1.68 -1.82 0.88; Ti 0.91 -0.35 -2.81; Ti -2.60 -0.15 1.44; Ti -0.22 0.92 2.92; N 1.20 -2.21 1.77; Ti 0.02 -3.26 0.21; Ti -2.55 0.62 -2.01; Ti -0.74 -2.05 2.57; Ti 2.90 1.35 1.42; Ti -1.40 -2.36 -2.24"}, "moving_most_across_the_top": "the guest", "at_the_end": {"neighbours": {"N": {"count": 4, "shortest_Å": 2.13, "mean_Å": 2.31}, "Ti": {"count": 7, "shortest_Å": 2.71, "mean_Å": 3.1}}, "charge_e": 0.99, "volume_Å³": 17.5, "moment_μB": 0.0}, "jump_Å": 2.44, "neighbours_left_behind": 9, "other_atoms_that_moved_over_1_Å": [], "band": [[0.0, 0.0], [0.4, 0.09], [0.9, 0.38], [1.3, 0.3], [1.7, 0.09], [2.4, 0.21], [2.6, 0.26], [2.4, 0.33]], "band's_warnings": ["neb_end_point"], "moved_with_spin": false, "rise_in_the_cell's_pressure_from_start_to_top_GPa": -0.47, "estimated_change_at_a_relaxed_volume_eV": {"barrier": 0.03}}, "notes_on_the_results": {"doubts": ["The end lies under 0.05 eV below the top, on the band or in the single points, so the guest may fall straight back."]}}, {"hop": 3, "cell": 2, "between_sites_of": "Ti", "barrier_eV": {"r²SCAN": 0.87, "PBEsol": 1.0, "RPBE": 0.78}, "end_over_start_eV": {"r²SCAN": 0.25, "PBEsol": 0.36, "RPBE": 0.25}, "substitution_energy_eV": {"r²SCAN": 4.64, "PBEsol": 4.84, "RPBE": 4.6}, "binding_to_the_vacancy_eV": {"r²SCAN": 0.28, "PBEsol": 0.31, "RPBE": 0.29}, "activation_over_the_host's_own_atom_eV": {"r²SCAN": -1.6, "PBEsol": -1.57, "RPBE": -1.43}, "barrier_of_the_host's_own_atom_eV": {"r²SCAN": 2.2, "PBEsol": 2.25, "RPBE": 1.92}, "vacancy's_formation_energy_with_no_guest_eV": {"r²SCAN": 2.98, "PBEsol": 3.53, "RPBE": 2.64}, "log10_of_the_hop's_rate_per_s": {"100 °C": {"r²SCAN": 1.1, "PBEsol": -0.6, "RPBE": 2.4, "spread": 3.0}, "400 °C": {"r²SCAN": 6.6, "PBEsol": 5.7, "RPBE": 7.3, "spread": 1.6}}, "in_r²SCAN": {"with_no_vacancy": {"distance_from_the_site_Å": 0.2, "neighbours": {"N": {"count": 5, "shortest_Å": 2.1, "mean_Å": 2.19}, "Ti": {"count": 10, "shortest_Å": 2.74, "mean_Å": 3.19}}, "charge_e": 1.57, "volume_Å³": 12.8, "moment_μB": 0.0}, "at_the_start": {"neighbours": {"N": {"count": 5, "shortest_Å": 2.12, "mean_Å": 2.18}, "Ti": {"count": 9, "shortest_Å": 3.07, "mean_Å": 3.26}}, "charge_e": 1.67, "volume_Å³": 12.9, "moment_μB": 0.0, "atoms_near": "N -1.81 -1.10 0.09; N -0.42 1.30 1.65; N 0.84 -1.85 0.72; N -0.34 0.32 -2.18; N 1.77 1.28 -0.56; Ti 0.29 2.30 -2.01; Ti 0.10 2.99 0.83; N -0.39 -2.53 -1.86; Ti -1.16 -2.92 0.55; Ti 1.43 -2.74 -0.99; Ti 2.58 -1.50 1.42; Ti -2.47 -1.35 -1.76; Ti 0.32 -1.19 -3.12; Ti 2.88 1.34 1.11; Ti -2.29 1.38 2.09; N -1.47 3.16 -0.64; Ti 0.85 1.30 3.19; Ti 3.19 0.01 -1.59"}, "at_the_top": {"neighbours": {"N": {"count": 3, "shortest_Å": 2.03, "mean_Å": 2.05}, "Ti": {"count": 7, "shortest_Å": 3.01, "mean_Å": 3.2}}, "charge_e": 1.58, "volume_Å³": 15.0, "moment_μB": 0.0, "atoms_near": "N 0.18 1.90 0.70; N 1.34 -1.53 -0.17; N -1.59 -1.10 -0.80; N -2.18 0.54 1.94; Ti -3.00 -0.16 0.08; Ti -1.67 2.23 1.17; Ti -0.41 -2.85 -0.95; N 0.00 0.86 -2.96; N -0.75 -1.94 2.33; Ti 3.05 -0.86 0.54; N 0.90 0.26 3.10; Ti 1.49 1.97 2.23; N 2.37 1.92 -1.47; Ti -1.99 -0.43 -2.71; Ti 1.08 3.18 -0.51; N 0.40 -2.00 -2.75; N -3.06 1.74 -0.54"}, "moving_most_across_the_top": "the guest", "at_the_end": {"neighbours": {"N": {"count": 6, "shortest_Å": 2.12, "mean_Å": 2.28}, "Ti": {"count": 9, "shortest_Å": 3.0, "mean_Å": 3.16}}, "charge_e": 1.69, "volume_Å³": 12.6, "moment_μB": 0.0}, "jump_Å": 2.2, "neighbours_left_behind": 8, "other_atoms_that_moved_over_1_Å": [], "band": [[0.0, 0.0], [0.1, 0.2], [0.2, 0.33], [0.3, 0.48], [0.6, 0.4], [1.3, 0.96], [1.8, 0.67], [2.2, 0.33]], "moved_with_spin": false, "rise_in_the_cell's_pressure_from_start_to_top_GPa": 0.94, "estimated_change_at_a_relaxed_volume_eV": {"barrier": -0.05}}}, {"hop": 4, "cell": 2, "between_sites_of": "Ti", "barrier_eV": {"r²SCAN": 0.17, "PBEsol": 0.15, "RPBE": 0.11}, "end_over_start_eV": {"r²SCAN": -0.78, "PBEsol": -0.71, "RPBE": -0.78}, "substitution_energy_eV": {"r²SCAN": 3.66, "PBEsol": 3.76, "RPBE": 3.66}, "binding_to_the_vacancy_eV": {"r²SCAN": -0.5, "PBEsol": -0.52, "RPBE": -0.49}, "activation_over_the_host's_own_atom_eV": {"r²SCAN": -0.49, "PBEsol": -0.53, "RPBE": -0.45}, "barrier_of_the_host's_own_atom_eV": {"r²SCAN": 1.16, "PBEsol": 1.21, "RPBE": 1.05}, "vacancy's_formation_energy_with_no_guest_eV": {"r²SCAN": 2.35, "PBEsol": 2.69, "RPBE": 1.91}, "log10_of_the_hop's_rate_per_s": {"100 °C": {"r²SCAN": 10.6, "PBEsol": 10.8, "RPBE": 11.4, "spread": 0.8}, "400 °C": {"r²SCAN": 11.9, "PBEsol": 12.0, "RPBE": 12.3, "spread": 0.4}}, "host_settled_by_eV": {"r²SCAN": 0.24}, "in_r²SCAN": {"with_no_vacancy": {"distance_from_the_site_Å": 0.6, "neighbours": {"N": {"count": 4, "shortest_Å": 2.16, "mean_Å": 2.37}, "Ti": {"count": 8, "shortest_Å": 2.73, "mean_Å": 3.07}}, "charge_e": 0.88, "volume_Å³": 17.7, "moment_μB": 0.0}, "at_the_start": {"neighbours": {"N": {"count": 4, "shortest_Å": 2.13, "mean_Å": 2.23}, "Ti": {"count": 7, "shortest_Å": 2.81, "mean_Å": 3.04}}, "charge_e": 1.01, "volume_Å³": 17.7, "moment_μB": 0.0, "atoms_near": "N -0.60 2.03 0.13; N -0.49 -1.02 -1.82; N 1.94 0.35 -0.90; N -0.47 -0.11 2.43; Ti -0.72 -1.97 1.87; Ti -1.01 1.67 2.04; Ti 1.52 -1.21 -2.21; Ti -0.45 -2.82 -0.94; Ti -2.68 -1.20 -1.02; Ti 3.12 0.72 0.60; Ti 0.95 3.13 0.50; N -2.03 -2.65 0.21; N 2.52 0.20 2.31; Ti 1.92 1.68 -2.45"}, "at_the_top": {"neighbours": {"N": {"count": 3, "shortest_Å": 2.02, "mean_Å": 2.21}, "Ti": {"count": 7, "shortest_Å": 2.72, "mean_Å": 3.16}}, "charge_e": 0.94, "volume_Å³": 18.7, "moment_μB": 0.0, "atoms_near": "N 0.21 1.93 0.56; N 0.35 -1.44 -1.43; N 2.51 0.09 -0.47; N 0.31 -0.44 2.62; Ti -2.03 -1.69 -0.63; Ti -0.16 1.40 2.44; Ti 0.02 -2.30 2.22; Ti 2.29 -1.51 -1.75; Ti 0.30 -3.20 -0.60; N -1.51 -0.19 -2.94; N -1.27 -3.00 0.60; Ti -3.21 0.47 0.96; Ti -1.13 3.27 0.13; Ti 1.78 2.90 0.93; N -2.19 0.77 2.68"}, "moving_most_across_the_top": "the guest", "at_the_end": {"neighbours": {"N": {"count": 3, "shortest_Å": 2.1, "mean_Å": 2.17}, "Ti": {"count": 7, "shortest_Å": 2.67, "mean_Å": 3.08}}, "charge_e": 0.85, "volume_Å³": 17.6, "moment_μB": 0.0}, "jump_Å": 2.24, "neighbours_left_behind": 7, "other_atoms_that_moved_over_1_Å": [], "band": [[0.0, 0.0], [0.2, 0.02], [0.7, 0.12], [0.9, 0.15], [1.2, 0.07], [1.6, -0.22], [1.8, -0.46], [2.1, -0.7], [2.2, -0.76]], "other_bands'_tops_eV": ["0.60"], "moved_with_spin": false, "rise_in_the_cell's_pressure_from_start_to_top_GPa": 0.13, "estimated_change_at_a_relaxed_volume_eV": {"barrier": -0.01}}}], "run_times": ["r²SCAN relaxations and elastic bands in our DFT code, for a hop into a vacancy, 4 runs (119 atoms): 20 to 43 s each on one H200.", "searches for lower electronic states, and single points in r²SCAN, PBEsol and RPBE, in our DFT code, 6 runs (119 to 120 atoms): 33 to 145 s each on one H200.", "a search for paths on the learned potential PET-MAD-S 1.6, 4 runs (119 atoms): 497 to 672 s each on 4 vCPUs (AMD EPYC).", "r²SCAN relaxations and elastic bands in our DFT code, for a hop into a vacancy, 4 runs (119 atoms): 328 to 991 s each on 16 vCPUs (Intel Xeon 6975P-C).", "searches for lower electronic states, and single points in r²SCAN, PBEsol and RPBE, in our DFT code, 9 runs (119 to 120 atoms): 1,097 to 9,070 s each on 16 vCPUs (AMD EPYC, Intel Xeon, Intel Xeon 6975P-C, Intel Xeon Platinum 8488C).", "r²SCAN relaxations in our DFT code, of a guest on the host's site, 4 runs (120 atoms): 114 to 175 s each on 8 vCPUs (AMD EPYC, Intel Xeon).", "r²SCAN relaxation of an element's crystal in our DFT code, 2 runs (1 to 2 atoms): 12 to 19 s each on 8 vCPUs (AMD EPYC).", "PBEsol relaxation of an element's crystal in our DFT code, 2 runs (1 to 2 atoms): 8 to 16 s each on 8 vCPUs (AMD EPYC).", "RPBE relaxation of an element's crystal in our DFT code, 2 runs (1 to 2 atoms): 8 to 20 s each on 8 vCPUs (AMD EPYC)."]}